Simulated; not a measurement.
{"formula": "As2O3", "space_group": "P2_1/c", "property": "band gap", "method": {"name": "HSE06, without phonons or spin–orbit coupling, but for the values that name the coupling", "program": "dft", "known_error": "In our tests on 150 semiconductors to which it gave 1 to 4 eV, HSE06 missed the measured gap by 0.3 eV on average, and was up to about 1 eV too narrow in ionic ones."}, "notes": ["HSE06's band edges were sought on its k-mesh, at points where the ground state's bands lie at or near their edges, and where its own levels pointed to a narrower gap. So a place that symmetry doesn't fix is usually taken from those bands, and is only rough.", "Coordinates of k are in the reciprocal axes of the conventional cell.", "The remaining notes are on the crystal's structure and ground state.", "A crystal with this formula and space group has been made, but this one began from another, predicted structure, and needn't have the same arrangement of atoms."], "values": {"band_gap_eV": 3.97, "gap_type": "indirect", "valence_top_at": "zone-boundary point k = (0.5, 0, 0)", "conduction_bottom_at": "near k = (0, 0.33, 0)", "least_direct_gap_eV": 4.21, "least_direct_gap_at": "near k = (0.47, 0.25, 0)", "band_gap_with_spin_orbit_eV": 3.97}, "measured": ["Measured: band gap 4.0 eV (monoclinic)."], "structure": {"cell": {"a": 7.062, "b": 5.447, "c": 8.791, "beta": 116.1}, "sites": [["As", "4e", 0.0701, 0.2035, 0.1014], ["As", "4e", 0.431, 0.7097, 0.0447], ["O", "4e", 0.0677, 0.086, 0.9057], ["O", "4e", 0.1667, 0.6099, 0.9878], ["O", "4e", 0.4543, 0.5836, 0.8594]], "relaxed_in": "r²SCAN+rVV10", "starting_structure": "a calculated one from the Alexandria database"}, "ground_state": {"method": "r²SCAN+rVV10", "program": "dft", "energy_above_hull_meV_per_atom": 102, "band_gap_eV": 3.11, "magnetic_order": "none"}, "notes_on_the_results": {"notes": ["Spin–orbit coupling doesn't change the gap in r²SCAN on this structure, and so is taken not to change HSE06's.", "The remaining notes are on the crystal's structure and ground state.", "The crystal lies 102 meV per atom above another structure of this formula, a measured one (COD 9009693) in space group P2_1/c too, whose strongest bonds, judged by their lengths, form layers."]}, "run_times": {"this_property": ["HSE06 single point with band energies (20 atoms, 24 k-points, bands at 6 k-points): 22 s on 16 vCPUs (AMD EPYC).", "r²SCAN single point (20 atoms, 36 k-points): 5 s on 4 vCPUs (AMD EPYC).", "r²SCAN single point (20 atoms, 144 k-points): 8 s on 16 vCPUs (AMD EPYC).", "r²SCAN single point with band energies, 2 runs (20 atoms, 36 k-points): 7 s (bands at 53 k-points) and 9 s (bands at 100 k-points) on 16 vCPUs (AMD EPYC).", "r²SCAN single point with band energies (20 atoms, 36 k-points, bands at 15 k-points): 25 s on 4 vCPUs (Intel Xeon).", "r²SCAN+SOC single point with band energies (20 atoms, 36 k-points, with a search for the band edges over many further k-points): 28 s on 16 vCPUs (Intel Xeon).", "Together these used 22 vCPU-minutes.", "Of these, the runs added for a study of the band edges with spin–orbit coupling (methods run: r²SCAN, r²SCAN+SOC) used 16 vCPU-minutes.", "A calculation may also rest on runs that weren't added for it."]}}